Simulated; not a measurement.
{"formula": "CsLuZnSe3", "space_group": "Cmcm", "property": "band gap", "method": {"name": "HSE06, without phonons or spin–orbit coupling, but for the values that name the coupling", "program": "dft", "known_error": "In our tests on 150 semiconductors to which it gave 1 to 4 eV, HSE06 missed the measured gap by 0.3 eV on average, and was up to about 1 eV too narrow in ionic ones."}, "notes": ["In our tests on 16 gaps under 4 eV, HSE06 with the coupling was 0.2 eV narrower than measured on average, and it can be 1 eV narrower in an ionic crystal.", "Coordinates of k are in the reciprocal axes of the conventional cell."], "values": {"band_gap_eV": 3.08, "gap_type": "indirect", "valence_top_at": "Γ", "conduction_bottom_at": "zone-boundary point k = (0, 1, 0)", "least_direct_gap_eV": 3.17, "least_direct_gap_at": "zone-boundary point k = (0, 1, 0)", "band_gap_with_spin_orbit_eV": 2.98}, "structure": {"cell": {"a": 4.063, "b": 15.814, "c": 10.725}, "sites": [["Cs", "4c", 0, 0.2582, 0.25], ["Lu", "4a", 0, 0, 0], ["Zn", "4c", 0, 0.5407, 0.25], ["Se", "4c", 0, 0.946, 0.25], ["Se", "8f", 0, 0.3825, 0.5547]], "relaxed_in": "r²SCAN+rVV10", "starting_structure": "a calculated one, made by putting other elements into a structure from the Materials Project or the Crystallography Open Database and relaxing it with the learned potential PET-OMat"}, "ground_state": {"method": "r²SCAN+rVV10", "program": "dft", "energy_above_hull_meV_per_atom": 0, "band_gap_eV": 2.57, "magnetic_order": "none"}, "notes_on_the_results": {"notes": ["The gap with spin–orbit coupling is HSE06's, less the 0.10 eV that the coupling takes from the gap in r²SCAN on this structure."]}, "run_times": {"this_property": ["HSE06 single point with band energies (12 atoms, 48 k-points, bands at 1 k-point): 56 s on 16 vCPUs (Intel Xeon).", "r²SCAN single point, 2 runs (12 atoms): 16 s (48 k-points) and 26 s (120 k-points) on 4 vCPUs (Intel Xeon).", "r²SCAN single point with band energies (12 atoms, 48 k-points, bands at 52 k-points): 13 s on 16 vCPUs (Intel Xeon).", "r²SCAN single point with band energies (12 atoms, 48 k-points, bands at 8 k-points): 15 s on 4 vCPUs (Intel Xeon).", "r²SCAN+SOC single point with band energies (12 atoms, 48 k-points, with a search for the band edges over many further k-points): 29 s on 16 vCPUs (Intel Xeon).", "Together these used 30 vCPU-minutes.", "Of these, the runs added for a study of the band edges with spin–orbit coupling (methods run: r²SCAN, r²SCAN+SOC) used 15 vCPU-minutes.", "A calculation may also rest on runs that weren't added for it."]}}